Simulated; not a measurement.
{"formula": "ZnAl3", "space_group": "R-3m", "property": "optical response and colour of a metal", "method": {"name": "r²SCAN", "program": "dft", "known_error": "In our tests on 21 metals, its reflectance near 633 nm missed the measured one by 4 percentage points in the median, but by 19 to 28 in copper, TiN and AuAl₂, and in an earlier test by 38 in VN."}, "notes": ["The spectrum is that of independent particles, without local fields or spin–orbit coupling. The free electrons' damping isn't calculated, but taken as 0.1 eV. The transitions between bands are smeared by 0.1 eV, and their lifetimes, which would smooth peaks and dips, are left out.", "A reflectance is a flat surface's at normal incidence, and the colour is that of its mirror reflection in daylight. They and ε are means over polarisations. The film is free-standing and has that mean ε, and the sunlight is AM1.5G. The sphere is far smaller than the wavelength, and a value for a range is a mean over photon energy. The dip is the lowest clear local minimum from 390 to 750 nm, and its place is only rough.", "The lowest plasmon is taken as the first energy at which ε₁ rises through zero with an ε₂ under 2, or under 5 if that zero is sharp. The strongest peak of energy loss can lie far higher. Over 8 eV ε₁ often grazes zero, so the plasmon can be many eV wide, and another zero could have counted. Its energy hasn't been tested against measurement."], "structure": {"cell": {"a": 2.808, "c": 27.419}, "sites": [["Zn", "3a", 0, 0, 0], ["Al", "3b", 0, 0, 0.5], ["Al", "6c", 0, 0, 0.2515]], "relaxed_in": "r²SCAN", "starting_structure": "a calculated one from the Alexandria database"}, "values": {"unscreened_plasma_energy_of_free_electrons_eV": 10.74, "least_unscreened_plasma_energy_over_polarisations_eV": 10.6, "polarisation_of_plasmon_and_onset": "none, as they are those of the mean ε", "lowest_plasmon_eV": 15.53, "interband_onset_eV": null, "reflectance_percent": {"450 nm": 89, "550 nm": 88, "633 nm": 85, "650 nm": 84}, "permittivity_at_633_nm": {"ε1": -45, "ε2": 34}, "dip_in_reflectance": {"wavelength_nm": 660, "reflectance_percent": 84}, "interband_ε2": {"0.5 eV": 179, "0.75 eV": 107, "1 eV": 60, "1.25 eV": 40, "1.5 eV": 35, "2 eV": 31, "3 eV": 7.8, "5 eV": 1.6}, "plasmonic_quality_−ε1/ε2_at_633_nm": 1.4, "colour_CIELAB": {"L*": 95, "a*": -1, "b*": -1, "C*": 1}, "sunlight_absorbed_by_an_opaque_piece_percent": 11, "daylight_through_a_10_nm_film_percent": 8, "width_of_hyperbolic_range_eV": 0.0, "absorption_of_a_small_sphere_in_water_um2_per_um3": {"400 to 700 nm": 3.3, "700 to 1350 nm": 0.9}, "mean_interband_ε2_from_800_to_2500_nm": 75}, "ground_state": {"method": "r²SCAN", "program": "dft", "energy_above_hull_meV_per_atom": 19, "magnetic_order": "none"}, "notes_on_the_results": {"notes": ["The free electrons' plasma energy is 10.74 eV (10.8 across c and 10.6 along c). With the transitions between bands, the lowest plasmon lies at 15.53 eV, where the mean ε₁ rises through zero and ε₂, with the free electrons' part, is 0.21.", "The mean ε₂ of the transitions between bands is already over 1 at 0.3 eV, the lowest energy that is looked at, so no onset is given. A clear window, in which it stays under 1 just above the plasmon, is looked for only where the plasmon lies under 5 eV.", "The absorption of a small sphere of it in water has no strong, clear peak between 0.5 and 5 eV, but rises to 29 μm² per μm³ by 5 eV. The sphere's plasmon needs ε₁ near −3.5 and a small ε₂."]}, "run_times": {"this_property": ["r²SCAN single point with independent-particle optics (4 atoms, 1,024 k-points, 33 bands, k·p interpolation between the k-points): 30 s on 4 vCPUs (AMD EPYC)."]}}